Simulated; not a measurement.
{"formula": "ScNi6P4", "space_group": "P-6m2", "property": "electron–phonon coupling and superconductivity", "method": {"name": "Harmonic phonons and their coupling to the electrons by linear response in r²SCAN, without spin–orbit coupling, and then the isotropic Eliashberg equations, with an assumed μ* of 0.13, the conventional value (arXiv:cond-mat/9604124), which we take at the phonons' root mean square energy", "program": "dft", "known_error": "In our tests on 39 superconductors it gave 0.3 to 5.5 times the measured transition temperature, and typically 1.3 times, on 20 its λ was typically 1.5 times the value inferred from experiment, and a few metals that hardly superconduct, or don't, got transitions of up to 12 K."}, "notes": ["The mesh of phonons stands for a supercell 13 Å wide. The electrons' smearing of 0.4 eV, with which the phonons were calculated, can hide a weak charge-density wave. For the sums over the Fermi surface, the phonons and their coupling were interpolated onto a much denser mesh.", "A transition temperature of zero means that none was found down to 0.1 K."], "caution": "Some of these results are doubtful; see the notes after them.", "structure": {"cell": {"a": 6.554, "c": 3.491}, "sites": [["Sc", "1a", 0, 0, 0], ["Ni", "3j", 0.5366, 0.4634, 0], ["Ni", "3k", 0.2004, 0.7996, 0.5], ["P", "1c", "1/3", "2/3", 0], ["P", "3k", 0.8156, 0.1844, 0.5]], "relaxed_in": "r²SCAN", "starting_structure": "a calculated one from the Alexandria database"}, "values": {"electron_phonon_coupling_lambda": 0.32, "lambda_by_the_element_that_moves": {"Sc": 0.03, "Ni": 0.21, "P": 0.07}, "three_lowest_branches_share_of_lambda_percent": 24, "most_strongly_coupled_share_of_the_zone_that_gives_half_of_lambda_percent": 45, "superconducting_temperature_K": 0.0, "superconducting_temperature_at_other_mu_star_K": {"0.10": 0.15, "0.16": 0}, "superconducting_temperature_anisotropic_K": 0.0, "sommerfeld_coefficient_with_phonon_enhancement_mJ_per_K2_per_mol_of_formula_units": 12, "states_of_both_spins_at_fermi_level_per_eV_per_atom": 0.36, "plasma_energy_eV": 3.3, "root_mean_square_fermi_speed_1e6_m_per_s": 0.37, "coupling_weighted_logarithmic_mean_phonon_energy_meV": 19, "coupling_weighted_root_mean_square_phonon_energy_meV": 24, "lambda_times_mean_square_phonon_energy_meV2": 190, "phonon_energy_below_which_half_of_lambda_lies_meV": 19, "highest_phonon_energy_meV": 52}, "ground_state": {"method": "r²SCAN", "program": "dft", "energy_above_hull_meV_per_atom": 57, "magnetic_order": "none"}, "notes_on_the_results": {"notes": ["The density of states is averaged over much less than 0.1 eV, and a mean over that range differs from it.", "With an eighth of the points on the mesh for the Fermi surface, λ comes out 2% lower. The full mesh's density of states is within 3% of the converged one. The phonons' own mesh wasn't refined."]}, "run_times": {"this_property": ["r²SCAN single point, 2 runs (11 atoms): 8 s (112 k-points) and 22 s (896 k-points) on 4 vCPUs (Intel Xeon).", "r²SCAN relaxation (11 atoms, 396 k-points, 3 steps): 8 s on 16 vCPUs (Intel Xeon).", "r²SCAN DFPT electron–phonon coupling with its ground state, Boltzmann resistivity and Eliashberg equations (11 atoms, 432 k-points, 16-point q-mesh, 5,488-point fine k- and q-mesh): 11 min on 60 vCPUs (Intel Xeon).", "Together these used 11 vCPU-hours."]}}